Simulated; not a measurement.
{"formula": "Cr3RuIr4", "space_group": "Pmma", "property": "electric field gradients and quadrupole couplings", "method": {"name": "r²SCAN", "program": "dft", "known_error": "These runs use the DFT code's usual PAW data, as the ground state did."}, "notes": ["The gradients are for atoms at rest. Vzz is the tensor's principal value of largest size. A coupling is the size of eQVzz/h, for the isotope's tabulated quadrupole moment Q (Stone, IAEA, INDC(NDS)-0833, 2021). A site's number counts its element's sites in the structure's order.", "Spin–orbit coupling is left out, which can move the gradients at and beside Ir. In our tests it moved some heavy elements' by next to nothing, and Bi's in Bi₂Se₃ by over half.", "The gradients are those of the magnetic state, whose order, uneven filling of the orbitals or slight distortion can give a site a gradient or an asymmetry that the structure's symmetry forbids. Where it makes a site's atoms differ, the largest is given. An NQR line leaves out the hyperfine field of that order, which would split it.", "The remaining notes are on the crystal's structure and ground state.", "The magnetic orders were compared without spin–orbit coupling, which is strong on Ru, and can change which is lowest.", "r²SCAN can give a metal moments that are too large, or that the real one lacks, and can choose the wrong order.", "r²SCAN's large moments on Cr made several metals' volumes over 5% too large in our tests."], "caution": "Some of these results are doubtful; see the notes after them.", "values": {"sites": {"Cr1": {"Vzz_1e21_V_per_m2": -1.69, "asymmetry": 0.59, "isotope": "53Cr", "quadrupole_coupling_size_MHz": 6.15, "highest_NQR_line_MHz": 3.25}, "Cr2": {"Vzz_1e21_V_per_m2": null}, "Cr3": {"Vzz_1e21_V_per_m2": 0.64, "asymmetry": 0.33, "isotope": "53Cr", "quadrupole_coupling_size_MHz": 2.32, "highest_NQR_line_MHz": 1.18}, "Ru": {"Vzz_1e21_V_per_m2": -3.43, "asymmetry": 0.17, "isotope": "101Ru", "quadrupole_coupling_size_MHz": 38.1, "highest_NQR_line_MHz": 11.4}, "Ir1": {"Vzz_1e21_V_per_m2": 7.63, "asymmetry": 0.04, "Vzz_axis": "at 51° to its shortest bond (to Cr)", "isotope": "191Ir", "quadrupole_coupling_size_MHz": 151, "highest_NQR_line_MHz": 75.3}, "Ir2": {"Vzz_1e21_V_per_m2": -3.89, "asymmetry": 0.35, "Vzz_axis": "along a", "isotope": "191Ir", "quadrupole_coupling_size_MHz": 76.7, "highest_NQR_line_MHz": 39.1}}}, "structure": {"cell": {"a": 8.69, "b": 5.407, "c": 4.644}, "sites": [["Cr", "2a", 0, 0, 0], ["Cr", "2e", 0.25, 0, 0.3403], ["Cr", "2f", 0.25, 0.5, 0.3324], ["Ru", "2b", 0, 0.5, 0], ["Ir", "4h", 0, 0.2503, 0.5], ["Ir", "4k", 0.25, 0.2484, 0.8394]], "relaxed_in": "r²SCAN", "starting_structure": "a calculated one from the Alexandria database"}, "ground_state": {"method": "r²SCAN", "program": "dft", "energy_above_hull_meV_per_atom": 0, "magnetic_order": "antiferromagnetic"}, "notes_on_the_results": {"notes": ["In 10²¹ V/m², Vzz comes out as +0.14 (asymmetry 0.85) at Cr2. That isn't given as a value, since it changes much with the k-points.", "At Ir1, a coarser mesh of k-points changes the gradient by 7%.", "At Ir2, a coarser mesh of k-points changes the gradient by 8%.", "By Löwdin's projections in the DFT code, Ir1's d orbitals hold 7.91 electrons, and dxy + dx²−y² − (dxz + dyz)/2 − dz² is −0.02, with z along the axis of Vzz; Ir2's d orbitals hold 7.91 electrons, and dxy + dx²−y² − (dxz + dyz)/2 − dz² is +0.05, with z along the axis of Vzz. These counts move charge from anions to cations, so they compare only between sites with like neighbours, and to about 0.03 electron. A positive imbalance makes Vzz more positive, but uneven p orbitals, which aren't counted, often outweigh it.", "The gradient at Ir1 and Ir2 is less sure than the known error says.", "At Cr1, Cr3 and Ru, a coarser mesh of k-points may change the gradient by up to a quarter, or by 0.04 × 10²¹ V/m² where it is small.", "Where the asymmetry is near 1, Vzz's sign and axis say little."]}, "run_times": {"this_property": ["r²SCAN single point with electric field gradients (32 atoms, 224 k-points, spin-polarised): 6.6 min on 16 vCPUs (Intel Xeon).", "r²SCAN single point with electric field gradients on a coarser k-mesh as a check (32 atoms, 128 k-points, spin-polarised): 2.0 min on 16 vCPUs (Intel Xeon).", "r²SCAN single point (32 atoms, 224 k-points, spin-polarised): 69 s on 16 vCPUs (AMD EPYC).", "Together these used 2.6 vCPU-hours."]}}